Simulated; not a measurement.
{"formula": "TiVW4", "space_group": "C2/m", "property": "orbital make-up of the electronic states", "method": {"name": "r²SCAN, with Löwdin's projections of the states", "program": "our DFT code", "known_error": "In our tests on 61 crystals, our DFT code and VASP agreed within 0.05 eV on a centre and 1 point on a share nine times in ten, but another choice of orbitals often changes a share by 10 to 60% of itself, and typically moves a centre by 0.1 eV, or by 0.3 for an early metal's d and 0.7 for a metal's p."}, "notes": ["Our DFT code projects the states on free atoms' orbitals, made orthogonal by Löwdin's method, and our own script averages over energy, so counts and shares are approximate.", "A shell's centre is the mean energy of the middle 80% of its filled states, over all its element's atoms, and its marks are the means around their 10% and 90% points. Its count includes its share of the bonds, so a formally empty shell has one too.", "Energies are from the Fermi level, and states are counted down to −17 eV. A shell may have gaps between its marks, so its centre is a mean and needn't be a level. Weight in a distant band can pull a mark far out, and the centre too.", "Densities of states are of both spins, and are converged to about 5%, except beside narrow peaks and in dips. Those at the Fermi level are averaged over about 0.1 eV, so beside a steep edge they take in its tail.", "The rest of the states lies in shells that aren't named, such as most elements' outer s, or in no orbital, as between the atoms. Most metals' empty p shells aren't projected on, so their neighbours' counts and shares take in part of that weight.", "These states are calculated without spin–orbit coupling, which would split W 5d."], "caution": "The crystal's structure or ground state is in some doubt; see the notes after the results.", "values": {"filled_shells": {"Ti 3d": {"electrons_per_atom": 2.9, "centre_eV": -1.73, "lower_mark_eV": -4.2, "upper_mark_eV": -0.3}, "V 3d": {"electrons_per_atom": 3.9, "centre_eV": -1.53, "lower_mark_eV": -3.9, "upper_mark_eV": -0.3}, "W 5d": {"electrons_per_atom": 5.0, "centre_eV": -2.45, "lower_mark_eV": -4.4, "upper_mark_eV": -0.8}}, "states_at_the_fermi_level_per_eV_per_atom": 0.82, "mean_states_per_eV_per_atom_in_ranges_from_the_fermi_level": {"−1.5 to 0 eV": 1.14, "−0.3 to 0 eV": 0.89, "0 to 0.3 eV": 0.69, "0 to 1.5 eV": 0.52}, "shares_at_the_fermi_level_percent": {"W 5d": 36, "V 3d": 25, "Ti 3d": 24, "the rest": 16}, "states_at_the_fermi_level_per_eV_per_atom_of_its_element": {"Ti 3d": 1.17, "V 3d": 1.22, "W 5d": 0.44}}, "structure": {"cell": {"a": 9.427, "b": 4.419, "c": 5.466, "beta": 125.42}, "sites": [["Ti", "2a", 0, 0, 0], ["V", "2c", 0, 0, 0.5], ["W", "4i", 0.3294, 0, 0.6589], ["W", "4i", 0.3369, 0, 0.1661]], "relaxed_in": "r²SCAN", "starting_structure": "a calculated one from the Alexandria database"}, "ground_state": {"method": "r²SCAN", "program": "our DFT code", "energy_above_hull_meV_per_atom": 13, "magnetic_order": "ferromagnetic", "kind_of_order_is_decided_in_this_method": false}, "notes_on_the_results": {"notes": ["Within 1.5 eV of the Fermi level the density of states, per eV and atom and averaged over about 0.1 eV, is highest (1.47) at −1.15 eV. It stays above half of that from −2.68 to +0.08 eV, which reaches beyond those 1.5 eV. Within 1.5 eV of the Fermi level it is lowest (0.36) at +0.60 eV.", "The remaining notes are on the crystal's structure and ground state.", "The magnetic order is undecided, since the lowest states are too close to rank with confidence. DFT often gives a metal weak moments that the real one lacks, so this one's may not be real."]}, "run_times": {"this_property": ["Our DFT code, r²SCAN single point with density of states (6 atoms, 10×10×10 k-mesh, 19×19×19 k-mesh for the density of states, spin-polarised): 1.7 min on 16 vCPUs (AMD EPYC)."]}}